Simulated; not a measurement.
{"formula": "Ta3Cr2Ru", "space_group": "P4/mmm", "property": "magnetic ground state among collinear orders", "method": {"name": "r²SCAN", "program": "dft", "known_error": "On metals of V to Ni other than oxides and halides in our tests, it told rightly whether a magnet has a net moment or is an antiferromagnet in 82 of 96, made strong magnets' net moments 14% too large on average, and gave moments to 13 of 22 that have no magnetic order. Its competing phases and elements may have used any of our builds. Put on one zero, their energies agreed within 0.13 meV per atom in nine of ten, but about one magnetic run in fifty ended in another state."}, "notes": ["The moments are spins alone, and a site's is that within a sphere whose radius is about 0.4 of its atom's shortest bond.", "A label such as Ta1 counts that element's sites, in the structure's order.", "The values with spin–orbit coupling rest on a further run, with no atom moved and the spins started along c. All the others leave it out.", "Moments that are too large can reverse the polarisation's sign, as they do in iron.", "r²SCAN puts the magnetic metals Cr, Fe and Co too low in energy beside many of their compounds, so one that has been made can seem unstable, most of all where that element is among its competing phases.", "In our tests r²SCAN made most magnetic metals' net moments too large, a few by over half. A weak moment can be several times too large, and even a large one may not be real."], "caution": "Some of these results are doubtful; see the notes after them.", "structure": {"cell": {"a": 3.104, "c": 9.363}, "sites": [["Ta", "1a", 0, 0, 0], ["Ta", "2g", 0, 0, 0.3257], ["Cr", "2h", 0.5, 0.5, 0.1666], ["Ru", "1d", 0.5, 0.5, 0.5]], "relaxed_in": "r²SCAN", "starting_structure": "a calculated one from the Alexandria database"}, "values": {"magnetic_order": "ferromagnetic", "kind_of_order_is_decided_in_this_method": true, "net_moment_μB_per_formula_unit": 0.84, "magnetisation_T": 0.11, "site_moments_μB": {"Ta1": -0.21, "Ta2": -0.11, "Cr": 0.71}, "spin_polarisation_at_fermi_level_percent": -45, "with_spin_orbit": {"sizes_of_spin_moments_μB": {"Ta": 0.14, "Cr": 0.67}, "net_spin_moment_μB_per_formula_unit": 0.78}, "without_it_on_the_same_k_points": {"sizes_of_spin_moments_μB": {"Ta": 0.14, "Cr": 0.69}, "net_spin_moment_μB_per_formula_unit": 0.8}, "list_of_orders": [{"order": "parallel spins", "energy_meV_per_magnetic_atom": 0}, {"order": "spins opposed in none of the Cr–Cr pairs at 3.11 Å, none at 4.40 Å and all at 6.24 Å", "energy_meV_per_magnetic_atom": 16.2}, {"order": "spins opposed in 1/5 of the Cr–Cr pairs at 3.11 Å, half at 4.40 Å and all at 6.24 Å (0.5 μB on Cr)", "energy_meV_per_magnetic_atom": 21}, {"order": "spins opposed in 1/5 of the Cr–Cr pairs at 3.11 Å, 3/8 at 4.40 Å and none at 6.24 Å (0.4 μB on Cr)", "energy_meV_per_magnetic_atom": 23}]}, "ground_state": {"method": "r²SCAN", "program": "dft", "energy_above_hull_meV_per_atom": 39}, "notes_on_the_results": {"notes": ["By their coarse meshes of k-points, the list's energies can be several meV off.", "The polarisation is averaged over about 0.1 eV, and is negative since it favours the minority spin.", "This is the lowest state found from 19 collinear starts. The list's distances and energies, per Cr, are from rougher runs with fewer k-points, on the structure relaxed from parallel spins. With the two compared states relaxed and with the full k-points, the best other state lies 8.9 meV per Cr higher. The list leaves out further states, from +27 up."]}}